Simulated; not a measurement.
{"formula": "CaLa3Cu2", "space_group": "Pmc2_1", "property": "plasma frequency and Fermi velocity", "method": {"name": "r²SCAN", "program": "The DFT code and BoltzTraP2 26.3.1", "known_error": "In our tests on 28 metals, its plasma frequencies missed the measured ones by 13% in the median and were mostly too high, most of all in the magnets Fe and FeSn, at 1.7 and 2.6 times the measured."}, "notes": ["BoltzTraP2 interpolated the bands from 735 irreducible k-points. The sums over the Fermi surface are at 300 K, without spin–orbit coupling. The plasma frequency is Drude's, unscreened. All electrons are taken to have one mean free path λ, which isn't calculated. Correlations that make electrons heavier are left out."], "values": {"plasma_frequency_eV": 2.47, "rms_fermi_velocity_1e5_m_per_s": 2.61, "resistivity_times_mean_free_path_1e-16_ohm_m2": 22.6, "lowest_plasma_frequency_eV": 2.07, "highest_plasma_frequency_eV": 2.72, "resistivity_times_mean_free_path_along_best_axis_1e-16_ohm_m2": 18.8, "resistivity_times_mean_free_path_along_worst_axis_1e-16_ohm_m2": 31.1}, "structure": {"cell": {"a": 5.093, "b": 9.082, "c": 7.32}, "sites": [["Ca", "2a", 0, 0.0757, 0], ["La", "2a", 0, 0.3454, 0.3652], ["La", "2b", 0.5, 0.1644, 0.653], ["La", "2b", 0.5, 0.4108, 0.0138], ["Cu", "2a", 0, 0.3439, 0.7615], ["Cu", "2b", 0.5, 0.1502, 0.2573]], "relaxed_in": "r²SCAN", "starting_structure": "a calculated one from the Alexandria database"}, "ground_state": {"method": "r²SCAN", "program": "dft", "energy_above_hull_meV_per_atom": 28, "magnetic_order": "none"}, "notes_on_the_results": {"notes": ["The plasma frequency is 2.72 eV along a, 2.57 along c and 2.07 along b, with a root mean square of 2.47. On their own k-mesh, these sums have 0.96 states per eV and atom at the Fermi level.", "The resistivity times λ is 18.8 × 10⁻¹⁶ Ω m² along a, 21.0 along c and 31.1 along b, with a harmonic mean of 22.6."]}, "run_times": {"this_property": ["r²SCAN single point with band energies, 7 runs (12 atoms, 144 k-points): from 21 s (bands at 52 k-points) to 85 s (bands at 735 k-points) on 16 vCPUs (AMD EPYC), summing to 5.9 min.", "BoltzTraP2, band interpolation and Boltzmann transport, 4 runs (12 atoms, 9 bands): from 2 s (52 irreducible k-points) to 4 s (735 irreducible k-points) on 4 vCPUs (Intel Xeon), summing to 11 s.", "Together these used 96 vCPU-minutes."]}}